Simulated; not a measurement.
{"formula": "PdPt4Zn2", "space_group": "R-3m", "property": "relaxed structure and formation energy", "method": {"name": "r²SCAN", "program": "our DFT code", "known_error": "On alloys and other crystals with few anions or none in our tests, it missed measured formation enthalpies by 0.05 eV per atom and volumes by 1.5% on average. Its competing phases and elements may have used any of our builds. Put on one zero, their energies agreed within 0.13 meV per atom in nine of ten, but about one magnetic run in fifty ended in another state."}, "notes": ["A learned potential took the relaxation's first steps, and DFT finished it. No distortion of lower symmetry was looked for, except any that an order of spins or orbitals brings, so the crystal may be unstable against one.", "The values with spin–orbit coupling rest on a further run, with no atom moved. All the others leave it out. In our tests on six compounds, our DFT code and VASP differed by 0.01 eV per atom on average in the coupling's effect on the formation energy.", "The hull is built from a list of measured and predicted phases of these elements, in the same method. Most of those were relaxed by a learned potential and then loosely by DFT, which in a few left the potential's cell as it was.", "In our tests the cohesive energies of 22 transition metals missed by 0.4 eV per atom on average, and a compound carries its elements' errors in proportion.", "The states at the Fermi level are averaged over about 0.1 eV.", "A label such as Pt1 counts that element's sites, in the structure's order.", "The formation energy is relative to fcc Pd (ferromagnetic in r²SCAN, unlike the real metal; the moments lower that metal by about 10 meV per Pd atom), fcc Pt and hcp Zn.", "Our list of phases has no other structure of this formula, so none was compared."], "values": {"formation_energy_eV_per_atom": -0.346, "energy_above_hull_meV_per_atom": 62, "cohesive_energy_eV_per_atom": 4.6, "band_gap_eV": 0.0, "states_at_fermi_level_per_eV_per_atom": 0.58, "unenhanced_sommerfeld_coefficient_mJ_per_K2_per_mol_of_atoms": 1.36, "density_g_per_cm3": 16.41, "volume_Å3_per_atom": 14.71, "magnetic_order": "none", "formation_energy_with_spin_orbit_eV_per_atom": -0.326, "band_gap_with_spin_orbit_eV": 0.0, "states_at_fermi_level_with_spin_orbit_per_eV_per_atom": 0.56, "dimensions_of_bonding": 3, "is_polar": false, "nearest_neighbours_Å": {"Pt–Zn": 2.61, "Pd–Pd": 2.78}, "neighbours": {"Pd": "6 Pd at 2.78 Å and 6 Pt at 2.83 Å [cuboctahedron]", "Pt1": "3 Zn at 2.61 Å and 9 Pt (6 at 2.78 and 3 at 2.93 Å) [anticuboctahedron]", "Pt2": "3 Zn at 2.61 Å, 6 Pt at 2.78 Å and 3 Pd at 2.83 Å [anticuboctahedron]", "Zn": "6 Pt at 2.61 Å and 6 Zn at 2.78 Å [cuboctahedron]"}, "lowest_mixture_of_other_formulas": [{"formula": "Pt3Zn", "space_group": "Pm-3m", "share_of_atoms": 0.686, "formation_energy_eV_per_atom": -0.364, "structure_is_from": "the Materials Project"}, {"formula": "Pd2Zn", "space_group": "Pnma", "share_of_atoms": 0.2, "formation_energy_eV_per_atom": -0.48, "structure_is_from": "the Materials Project"}, {"formula": "PdPt6Zn5", "space_group": "Immm", "share_of_atoms": 0.114, "formation_energy_eV_per_atom": -0.547, "structure_is_from": "Alexandria"}], "energy_above_that_mixture_meV_per_atom": 62}, "structure": {"cell": {"a": 2.783, "c": 46.043}, "sites": [["Pd", "3a", 0, 0, 0], ["Pt", "6c", 0, 0, 0.1933], ["Pt", "6c", 0, 0, 0.384], ["Zn", "6c", 0, 0, 0.0954]], "relaxed_in": "r²SCAN", "before_relaxation": {"source": "a calculated one from the Alexandria database", "space_group": "R-3m", "cell": {"a": 2.813, "c": 46.398}, "sites": [["Pd", "3a", 0, 0, 0], ["Pt", "6c", 0, 0, 0.193], ["Pt", "6c", 0, 0, 0.3837], ["Zn", "6c", 0, 0, 0.0954]]}}, "notes_on_the_results": {"notes": ["No lower state came from starting with parallel or opposed spins."]}, "run_times": {"relaxation_and_ground_state": ["The learned potential PET-MAD, first guess at the structure, which DFT may not use (7 atoms): 13 s on 4 vCPUs (AMD EPYC).", "Our DFT code, r²SCAN single point, 10 runs: from 6 s (7 atoms, 100 k-points, spin-polarised) to 30 s (14 atoms, 169 k-points, spin-polarised, light settings) on 4 vCPUs, summing to 2.3 min.", "Our DFT code, r²SCAN single point, 2 runs (14 atoms, spin-polarised, light settings): 16 s (196 k-points) and 22 s (200 k-points) on 16 vCPUs (Intel Xeon).", "Our DFT code, r²SCAN relaxation (7 atoms, 338 k-points, 4 steps): 22 s on 4 vCPUs (Intel Xeon).", "Our DFT code, r²SCAN relaxation (7 atoms, 1,058 k-points, 4 steps): 14 s on 16 vCPUs (Intel Xeon).", "Our DFT code, r²SCAN single point with band energies (7 atoms, 392 k-points, bands at 266 k-points): 30 s on 4 vCPUs (Intel Xeon).", "Our DFT code, r²SCAN single point with density of states (7 atoms, 256 k-points, 2,048-point k-mesh for the density of states): 22 s on 4 vCPUs (Intel Xeon).", "Our DFT code, r²SCAN+SOC single point with density of states (7 atoms, 256 k-points, 2,048-point k-mesh for the density of states): 13 s on 16 vCPUs (AMD EPYC).", "Together these used 32 vCPU-minutes."]}}